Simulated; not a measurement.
{"formula": "BaGdFe2O5", "space_group": "Pmma", "property": "band gap", "method": {"name": "HSE06, without phonons or spin–orbit coupling", "program": "dft", "known_error": "In our tests on 44 magnetic insulators of 3d metals, HSE06 missed the measured gap, mostly an edge of absorption, by 0.7 eV on average, and was usually too wide."}, "notes": ["Whether the gap is direct is judged in the zone of the magnetic cell, which is twice as large as the crystal's primitive cell and folds its bands.", "HSE06 with spin–orbit coupling isn't set up here for magnets.", "The remaining notes are on the crystal's structure and ground state.", "r²SCAN+U can choose the wrong magnetic order, or give one to a crystal that really has none."], "caution": "The crystal's structure or ground state is in some doubt; see the notes after the results.", "values": {"band_gap_eV": 1.92, "gap_type": "indirect, but nearly direct", "least_direct_gap_eV": 1.95, "band_gap_with_spin_orbit_eV": null, "sizes_of_the_largest_moments_within_atomic_spheres_μB": {"Gd": 6.91, "Fe": 3.78, "O": 0.14}}, "structure": {"cell": {"a": 8.117, "b": 3.861, "c": 7.597}, "sites": [["Ba", "2a", 0, 0, 0], ["Gd", "2c", 0, 0, 0.5], ["Fe", "2f", 0.25, 0.5, 0.2529], ["Fe", "2f", 0.25, 0.5, 0.7326], ["O", "2e", 0.25, 0, 0.3114], ["O", "2e", 0.25, 0, 0.6811], ["O", "2f", 0.25, 0.5, 0.0046], ["O", "4j", 0.0131, 0.5, 0.3087]], "relaxed_in": "r²SCAN+U (U = 2.5 eV on Fe)", "starting_structure": "a measured one from the Crystallography Open Database"}, "ground_state": {"method": "r²SCAN+U", "program": "dft", "energy_above_hull_meV_per_atom": 12, "band_gap_eV": 1.32, "magnetic_order": "antiferromagnetic"}, "notes_on_the_results": {"notes": ["The remaining notes are on the crystal's structure and ground state.", "The lowest calculated mixture of competing phases rests on the fitted energy of Fe, with which that metal's compounds are usually off by 0.1 eV for each of its atoms, and seldom by over 0.3. Alloys and other metal-rich compounds of Fe are left out in r²SCAN+U, and one of them might lower the mixture."]}, "run_times": {"this_property": ["HSE06 single point with band energies (36 atoms, 3×3×3 k-mesh, bands at 8 k-points, spin-polarised): 3.2 min on 32 vCPUs (AMD EPYC)."]}}